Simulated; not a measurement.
{"formula": "Ti2Fe4GaAl", "space_group": "P4/mmm", "property": "relaxed structure and formation energy", "method": {"name": "r²SCAN", "program": "dft", "known_error": "On magnetic metals in our tests, it missed measured formation enthalpies by 0.08 eV per atom and volumes by 2% on average. Its competing phases and elements may have used any of our builds. Put on one zero, their energies agreed within 0.13 meV per atom in nine of ten, but about one magnetic run in fifty ended in another state."}, "notes": ["A learned potential took the relaxation's first steps, and DFT finished it. No distortion of lower symmetry was looked for, except any that an order of spins or orbitals brings, so the crystal may be unstable against one.", "The hull is built from a list of measured and predicted phases of these elements, in the same method. Most of those were relaxed by a learned potential and then loosely by DFT, which in a few left the potential's cell as it was.", "In our tests the cohesive energies of 22 transition metals missed by 0.4 eV per atom on average, and a compound carries its elements' errors in proportion.", "The states at the Fermi level are averaged over about 0.1 eV.", "A label such as Ti1 counts that element's sites, in the structure's order.", "Our list of phases has no other structure of this formula, so none was compared.", "r²SCAN puts the magnetic metals Cr, Fe and Co too low in energy beside many of their compounds, so one that has been made can seem unstable, most of all where that element is among its competing phases. In our tests, the formation energies of CoSb, Co₂P, Zr₂Co, HfCo₂, FeGe, FeSi and Cr₃Si lay about 0.1 to 0.2 eV per atom above measured ones, but those of Pt's alloys with Cr or Fe (CrPt₃, FePt, FePt₃ and Fe₃Pt) lay about as far below.", "r²SCAN can give a metal moments that are too large, or that the real one lacks, and can choose the wrong order."], "caution": "Some of these results are doubtful; see the notes after them.", "structure": {"cell": {"a": 4.137, "c": 5.778}, "sites": [["Ti", "1a", 0, 0, 0], ["Ti", "1d", 0.5, 0.5, 0.5], ["Fe", "4i", 0, 0.5, 0.2487], ["Ga", "1b", 0, 0, 0.5], ["Al", "1c", 0.5, 0.5, 0]], "relaxed_in": "r²SCAN", "before_relaxation": {"source": "a calculated one from the Open Quantum Materials Database", "space_group": "P4/mmm", "cell": {"a": 4.113, "c": 5.819}, "sites": [["Ti", "1a", 0, 0, 0], ["Ti", "1d", 0.5, 0.5, 0.5], ["Fe", "4i", 0, 0.5, 0.249], ["Ga", "1b", 0, 0, 0.5], ["Al", "1c", 0.5, 0.5, 0]]}}, "values": {"formation_energy_eV_per_atom": -0.221, "energy_above_hull_meV_per_atom": 88, "cohesive_energy_eV_per_atom": 4.53, "band_gap_eV": 0.0, "states_at_fermi_level_per_eV_per_atom": 0.61, "unenhanced_sommerfeld_coefficient_mJ_per_K2_per_mol_of_atoms": 1.45, "density_g_per_cm3": 6.98, "volume_Å3_per_atom": 12.36, "magnetic_order": "ferromagnetic", "kind_of_order_is_decided_in_this_method": true, "net_moment_μB_per_formula_unit": 2.33, "dimensions_of_bonding": 3, "is_polar": false, "nearest_neighbours_Å": {"Fe–Al": 2.52, "Ti–Fe": 2.52, "Fe–Ga": 2.53}, "neighbours": {"Ti1": "8 Fe at 2.52 Å, 2 Ga at 2.89 Å and 4 Al at 2.93 Å", "Ti2": "8 Fe at 2.53 Å, 2 Al at 2.89 Å and 4 Ga at 2.93 Å", "Fe": "4 Ti (2 at 2.52 and 2 at 2.53 Å), 2 Al at 2.52 Å, 2 Ga at 2.53 Å and 6 Fe (1 at 2.87, 1 at 2.90 and 4 at 2.93 Å)", "Ga": "8 Fe at 2.53 Å and 6 Ti (2 at 2.89 and 4 at 2.93 Å)", "Al": "8 Fe at 2.52 Å and 6 Ti (2 at 2.89 and 4 at 2.93 Å)"}, "lowest_mixture_of_other_formulas": [{"formula": "Ti2Fe3Ga", "space_group": "P6_3/mmc", "share_of_atoms": 0.45, "formation_energy_eV_per_atom": -0.316, "structure_is_by_analogy": true}, {"formula": "Fe2Al", "space_group": "P-3m1", "share_of_atoms": 0.3, "formation_energy_eV_per_atom": -0.227, "structure_is_from": "Alexandria"}, {"formula": "Ti2Fe3Al", "space_group": "P6_3/mmc", "share_of_atoms": 0.15, "formation_energy_eV_per_atom": -0.31, "structure_is_by_analogy": true}, {"formula": "TiGa", "space_group": "P4/mmm", "share_of_atoms": 0.1, "formation_energy_eV_per_atom": -0.527, "structure_is_from": "the Materials Project"}], "energy_above_that_mixture_meV_per_atom": 88}, "notes_on_the_results": {"notes": ["The formation energy is relative to ω-Ti (lower in r²SCAN than its usual form), ferromagnetic bcc Fe, α-Ga and fcc Al.", "In its magnetic order, a distortion shifts atoms by up to 0.07 Å, which is averaged out in the structure that is given."]}, "run_times": {"relaxation_and_ground_state": ["The learned potential PET-OMat, first guess at the structure, which DFT may not use (8 atoms): 9 s on 4 vCPUs (AMD EPYC).", "r²SCAN single point, 5 runs (8 atoms, spin-polarised): from 20 s (96 k-points) to 3.9 min (490 k-points, light settings) on 4 vCPUs (AMD EPYC), summing to 8.8 min.", "r²SCAN relaxation, 6 runs (spin-polarised): from 8 s (8 atoms, 392 k-points, 2 steps) to 72 s (16 atoms, 200 k-points, 15 steps) on 16 vCPUs (AMD EPYC), summing to 2.9 min.", "r²SCAN single point, 26 runs: from 8 s (8 atoms, 490 k-points, light settings) to 44 s (8 atoms, 490 k-points, spin-polarised, light settings) on 4 vCPUs (AMD EPYC), summing to 9.7 min.", "r²SCAN single point, 9 runs (16 atoms, spin-polarised): from 13 s (250 k-points, light settings) to 28 s (256 k-points, light settings) on 16 vCPUs (AMD EPYC), summing to 2.9 min.", "r²SCAN single point with band energies (16 atoms, 432 k-points, bands at 171 k-points, spin-polarised): 41 s on 16 vCPUs (AMD EPYC).", "Together these used 3.0 vCPU-hours."]}}